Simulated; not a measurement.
{"formula": "MgZnO2", "space_group": "Pmc2_1", "property": "a calculation that gave no result", "of": {"calculation": "a search for hops in a learned potential", "settings": {"ion": "O", "by": "interstitial"}}, "method": {"name": "a search for hops in a learned potential, for the crystal as relaxed in r²SCAN", "program": "UPET 0.3.1, and the DFT code"}, "notes": ["The remaining notes are on the crystal's structure and ground state.", "The gap in r²SCAN is typically 20 to 30% too narrow, by our tests."], "caution": "Some of these results are doubtful; see the notes after them.", "structure": {"cell": {"a": 3.265, "b": 5.614, "c": 5.153}, "sites": [["Mg", "2a", 0, 0.1706, 0], ["Zn", "2b", 0.5, 0.3329, 0.5002], ["O", "2a", 0, 0.1638, 0.6163], ["O", "2b", 0.5, 0.3324, 0.1146]], "relaxed_in": "r²SCAN", "starting_structure": "an ordered model of a disordered alloy, made by putting other elements into a structure from the Materials Project or the Crystallography Open Database and relaxing it with the learned potential PET-OMat"}, "ground_state": {"method": "r²SCAN", "program": "dft", "energy_above_hull_meV_per_atom": 51, "magnetic_order": "none"}, "notes_on_the_results": {"notes": ["No barrier is given for interstitial O, since the search in the learned potential failed to reach the saddle of a hop that may decide the barrier, and a second search, in PET-OMat, gave no sound path either. So DFT had no sound path to calculate. The search ran in the learned potential PET-MAD, in a supercell of 64 atoms that repeats every 10.0 Å, with the crystal's lattice held. The interstitial and its saddles were then relaxed again in a cell of 256 atoms (15.2 Å), whose energies are given. The potential has no notion of charge. The interstitial can rest in several forms. Form A is a pair of O atoms 1.51 Å apart that share one O1 site. Form B, which is 0.16 eV higher, is a pair of O atoms 1.51 Å apart that share one O2 site. Form C, which is 0.16 eV higher, is at (0.15, 0.15, 0.46), with 1 Zn at 1.92 Å, 2 Mg at 1.99 to 2.25 Å and 1 O at 1.49 Å. Form D, which is 0.28 eV higher, is at (0.00, 0.06, 0.74), with 2 Mg at 1.93 Å and 1 O at 1.49 Å. Energies are counted from the interstitial's lowest form. The interstitial's lowest hops are one from form A to form C, in which 2 atoms move together, by 1.01 and 0.81 Å, with its saddle at 0.24 eV; one from form C to form D, in which 2 atoms move together, by 0.93 and 0.86 Å, at 0.33 eV; one from form A to form D, in which the interstitial only turns in place, 2 atoms moving by 0.93 and 0.82 Å, at 0.33 eV; one from form A to form C, in which 3 atoms move together, by 2.52, 0.93 and 0.81 Å, at 0.52 eV (1.22 in the smaller cell); one from form A to form C, in which 3 atoms move together, by 2.67, 2.35 and 0.81 Å, at 0.55 eV (1.49 in the smaller cell). Of 40 candidate hops, 14 were followed to a saddle. As the potential relaxes them, without DFT, the hops that it followed to a saddle cross the crystal along a at 0.52 eV, which fails a check and may be far off. That figure doesn't count as a value. Halfway along, and roughly relaxed by the potential in the smaller cell, one hop whose saddle wasn't reached lies at 0.06 eV (though its saddle is probably over 0.17). The search broke down there, so that is no result. Its band had its highest image at 5.53 eV when given up, which is no result either. The search was then repeated with PET-OMat as the potential. As the potential relaxes them, without DFT, the hops that it followed to a saddle cross the crystal along a at 0.22 eV, which fails a check and may be far off. That figure doesn't count as a value. Halfway along, and roughly relaxed by the potential in the smaller cell, 2 hops whose saddles weren't reached lie at 0.08 eV (though its saddle is probably over 0.17) and 0.31 eV. The search broke down there, so that is no result. Their bands had their highest images at 8.19 eV and 20.94 eV when given up, which is no result either. Every barrier, place, length and energy here, but the perfect crystal's, comes from structures that the learned potential relaxed and DFT didn't. Fixed settings of the search for hops, unless a run says otherwise: BFGS relaxes the defect's forms to 0.015 eV/Å or for 150 steps, whichever comes first. A band starts with 5 to 9 images between its ends, and has springs of 1 eV/Å² and the improved tangent. FIRE moves it to 0.3 eV/Å or for 25 steps, and then, with its top image climbing and looser limits for the others, to 0.04 eV/Å or for 80 steps. A band that passes a resting place is split there. A top image that hasn't settled is then moved on its own, by BFGS. A hop is given up if its ends relax to other places, if over 0.12 eV/Å is left on its top image, or if an atom jumps over 2.2 Å between images. In a larger cell BFGS relaxes each form and saddle to 0.01 eV/Å or for 110 steps, with a saddle kept from moving along its band. Any band still running 120 minutes into the search is stopped, and so is any relaxation at 180 minutes. Within one search, any second potential only recalculates the energies, with no atom moved, and its figures aren't given here.", "In hindsight, the atoms don't move in step in the hop whose moves are 2.67, 2.35 and 0.81 Å, though they're said to move together. At the top of its path, at least one of them has under a third of the fastest one's pace, for the length of its move."]}, "run_times": {"this_calculation": ["The learned potential PET-MAD, relaxations and nudged elastic bands for an interstitial's hops (65 atoms, at least 14 paths, minima and saddles relaxed again with 257 atoms): 70 min on 16 vCPUs (Intel Xeon).", "The learned potential PET-OMat, relaxations and nudged elastic bands for an interstitial's hops (65 atoms, at least 16 paths, minima and saddles relaxed again with 257 atoms): 67 min on 16 vCPUs (AMD EPYC).", "Together these used 37 vCPU-hours."]}}